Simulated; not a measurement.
{"formula": "Na2TlNpS4", "space_group": "P2/m", "property": "effective masses", "method": {"name": "r²SCAN without spin–orbit coupling or phonons, as the bare bands' conductivity masses, averaged over each edge's carriers at 300 K", "program": "The DFT code and BoltzTraP2 26.3.1", "known_error": "We have no test on magnets or on bands as narrow as its electrons', whose masses depend strongly on the functional, and whose real carriers often hop as small polarons."}, "notes": ["A carrier's mass is the harmonic mean over directions.", "The distance to the next band is the least at one k-point, among the states within 0.1 eV of the edge.", "The moments are held in their order, which a real crystal may have lost at 300 K. Another order, even of nearly the same energy, can halve or double a heavy mass.", "Values are capped at 50 mₑ. A heavier mass is only rough, and the interpolation's noise can make it far too light.", "The magnetic cell is 4 times as large as the crystal's primitive cell. That folds the bands, so the next band can be the same one, brought from another wavevector.", "In reality an actinide's 5f bands are much changed by spin–orbit coupling and by correlation, which are left out, so the figures for any edge that is made of them are only a rough guide.", "The remaining notes are on the crystal's structure and ground state.", "A partly filled 5f shell has several states in r²SCAN, and a calculation can end in one that is up to 0.1 eV per atom above the lowest, with another gap and another ranking of the magnetic orders.", "The ground state's moments on neptunium are the spins alone, without the orbital moments that spin–orbit coupling brings. The real moments on neptunium, and their order, may be quite different, or they may vanish.", "r²SCAN puts the filled 5f levels of neptunium too high and the empty ones too low, so the real gap may be much wider than r²SCAN's.", "r²SCAN can choose the wrong magnetic order, or give one to a crystal that really has none."], "caution": "Some of these results are doubtful; see the notes after them.", "values": {"electron_mass_mₑ": 3.8, "electron_masses_by_direction_mₑ": {"along b": 1.4, "at 13° from the normal to the bc plane": 11, "at 13° from c": "over 50"}, "electron_density_of_states_mass_mₑ": 3.5, "effective_density_of_conduction_states_at_300_K_per_cm3": 1.7e+20, "distance_to_the_next_conduction_band_of_its_spin_eV": 0.03, "hole_mass_mₑ": 1.1, "hole_masses_by_direction_mₑ": {"at 4° from c": 0.48, "along b": 2.1, "at 4° from the normal to the bc plane": 4.4}, "hole_density_of_states_mass_mₑ": 1.5, "effective_density_of_valence_states_at_300_K_per_cm3": 4.5e+19, "distance_to_the_next_valence_band_of_its_spin_eV": 0.07}, "structure": {"cell": {"a": 6.916, "b": 4.058, "c": 7.423, "beta": 110.64}, "sites": [["Na", "1a", 0, 0, 0], ["Na", "1f", 0, 0.5, 0.5], ["Tl", "1e", 0.5, 0.5, 0], ["Np", "1g", 0.5, 0, 0.5], ["S", "2m", 0.2749, 0, 0.7079], ["S", "2n", 0.267, 0.5, 0.2775]], "relaxed_in": "r²SCAN", "starting_structure": "a calculated one from the Alexandria database"}, "ground_state": {"method": "r²SCAN", "program": "dft", "energy_above_hull_meV_per_atom": 96, "magnetic_order": "antiferromagnetic"}, "notes_on_the_results": {"notes": ["Electrons: 1.45 mₑ along b, 11.1 at 13° from the normal to the bc plane and 56 at 13° from c, with a harmonic mean of 3.76. Their density-of-states mass, with all bands and valleys, is 3.53 mₑ. At the edge's own wavevector, the next band of its spin lies 0.11 eV higher. Among the states within 0.1 eV of the edge, that vertical distance falls to about 0.03 eV.", "HSE06 leaves no gap, so the real crystal may be a semimetal without these band edges.", "The remaining notes are on the crystal's structure and ground state.", "The ground state's band edges weren't searched for again with spin–orbit coupling, so its gap with that may be too wide."]}, "run_times": {"this_property": ["r²SCAN single point with band energies, 5 runs (32 atoms, 60 k-points, spin-polarised): from 2.5 min (bands at 25 k-points) to 13 min (bands at 320 k-points) on 16 vCPUs, summing to 49 min.", "BoltzTraP2, band interpolation and Boltzmann transport (32 atoms, 20 bands, 428 irreducible k-points): 5 s on 4 vCPUs (AMD EPYC).", "Together these used 13 vCPU-hours."]}}